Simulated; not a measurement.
{"formula": "Ac2IrO6", "space_group": "P2_1/c", "property": "band gap", "method": {"name": "HSE06, without phonons or spin–orbit coupling", "program": "dft", "known_error": "In our one test on a magnet of a 4d or 5d metal HSE06's gap was about 2 eV wider than the measured one, and in 44 magnetic insulators of 3d metals it missed by 0.7 eV on average."}, "notes": ["Spin–orbit coupling, which is left out, may change this gap.", "Coordinates of k are in the reciprocal axes of the conventional cell.", "The remaining notes are on the crystal's structure and ground state.", "The magnetic orders were compared without spin–orbit coupling, which is strong on Ir, and can change which is lowest.", "r²SCAN can choose the wrong magnetic order, or give one to a crystal that really has none."], "values": {"band_gap_eV": 1.99, "gap_type": "indirect", "valence_top_at": "zone-boundary point k = (0.5, 0.5, 0)", "conduction_bottom_at": "zone-boundary point k = (0, 0, 0.5)", "least_direct_gap_eV": 2.04, "least_direct_gap_at": "zone-boundary point k = (0, 0, 0.5)", "band_gap_with_spin_orbit_eV": null}, "structure": {"cell": {"a": 5.575, "b": 6.498, "c": 9.283, "beta": 122.28}, "sites": [["Ac", "4e", 0.2792, 0.0904, 0.7446], ["Ir", "2a", 0, 0, 0], ["O", "4e", 0.1254, 0.0427, 0.235], ["O", "4e", 0.1975, 0.7376, 0.0596], ["O", "4e", 0.3353, 0.1456, 0.0416]], "relaxed_in": "r²SCAN", "starting_structure": "a calculated one from the Alexandria database"}, "ground_state": {"method": "r²SCAN", "program": "dft", "energy_above_hull_meV_per_atom": 0, "band_gap_eV": 0.85, "band_gap_with_spin_orbit_eV": 0.72, "magnetic_order": "antiferromagnetic"}, "notes_on_the_results": {"notes": ["HSE06 with spin–orbit coupling isn't set up here for magnets. The change that the coupling makes in r²SCAN would leave a gap of 1.86 eV, but what it does to this partly filled shell there needn't hold in HSE06."]}, "run_times": {"this_property": ["HSE06 single point with band energies (18 atoms, 24 k-points, bands at 6 k-points, spin-polarised): 73 s on 32 vCPUs (Intel Xeon)."]}}